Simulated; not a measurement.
{"formula": "CaAu2", "space_group": "Imma", "property": "plasma frequency and Fermi velocity", "method": {"name": "r²SCAN", "program": "The DFT code and BoltzTraP2 26.3.1", "known_error": "In our tests on 28 metals, its plasma frequencies missed the measured ones by 13% in the median and were mostly too high, most of all in the magnets Fe and FeSn, at 1.7 and 2.6 times the measured."}, "notes": ["BoltzTraP2 interpolated the bands from 1718 irreducible k-points. The sums over the Fermi surface are at 300 K, without spin–orbit coupling. The plasma frequency is Drude's, unscreened. All electrons are taken to have one mean free path λ, which isn't calculated. Correlations that make electrons heavier are left out."], "caution": "The crystal's structure or ground state is in some doubt; see the notes after the results.", "structure": {"cell": {"a": 4.631, "b": 7.093, "c": 8.18}, "sites": [["Ca", "4e", 0, 0.25, 0.0404], ["Au", "8h", 0, 0.0397, 0.6621]], "relaxed_in": "r²SCAN", "starting_structure": "a measured one from the Crystallography Open Database"}, "values": {"plasma_frequency_eV": 5.22, "rms_fermi_velocity_1e5_m_per_s": 8.75, "resistivity_times_mean_free_path_1e-16_ohm_m2": 16.4, "lowest_plasma_frequency_eV": 4.5, "highest_plasma_frequency_eV": 5.85, "resistivity_times_mean_free_path_along_best_axis_1e-16_ohm_m2": 13.0, "resistivity_times_mean_free_path_along_worst_axis_1e-16_ohm_m2": 22.8}, "ground_state": {"method": "r²SCAN", "program": "dft", "energy_above_hull_meV_per_atom": 0, "magnetic_order": "none"}, "notes_on_the_results": {"notes": ["The plasma frequency is 5.85 eV along a, 5.23 along c and 4.50 along b, with a root mean square of 5.22.", "The resistivity times λ is 13.0 × 10⁻¹⁶ Ω m² along a, 16.0 along c and 22.8 along b, with a harmonic mean of 16.4.", "The remaining notes are on the crystal's structure and ground state.", "Learned potentials relaxed some other structures of this formula and put them higher, and DFT didn't calculate them, so one may still be lower."]}, "run_times": {"this_property": ["r²SCAN single point with band energies (6 atoms, 360 k-points, bands at 106 k-points): 25 s on 4 vCPUs (AMD EPYC).", "r²SCAN single point with band energies, 7 runs (6 atoms, 360 k-points): from 7 s (bands at 320 k-points) to 23 s (bands at 859 k-points) on 16 vCPUs (AMD EPYC), summing to 92 s.", "BoltzTraP2, band interpolation and Boltzmann transport, 4 runs (6 atoms, 4 bands): from 5 s (106 irreducible k-points) to 14 s (1,718 irreducible k-points) on 4 vCPUs (AMD EPYC), summing to 32 s.", "Together these used 28 vCPU-minutes."]}}